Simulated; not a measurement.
{"formula": "Ag2TeSeS2", "space_group": "Cc", "property": "surface energy and band edges", "of": {"face": "(1 1 -1)", "terminations": ["S, with AgTe at 0.95 Å beneath it as cut", "AgSe, with Ag at 0.36 Å beneath it as cut"]}, "method": {"name": "r²SCAN+rVV10 on a slab", "program": "dft"}, "notes": ["The cut breaks 7.6 Ag–S (2.58 to 2.75 Å) and 1.9 Ag–Se (2.78 Å) bonds per nm², for the two new faces together.", "The slab's two sides differ, so its energy and stress are their means, and any pair of numbers is in the order of the terminations.", "The slab is bare and stoichiometric. A learned potential (PET-OMat) chose its cut.", "The values leave out spin–orbit coupling.", "The remaining notes are on the crystal's structure and ground state.", "r²SCAN+rVV10 puts Cu's and Ag's filled d levels too high, so such a compound's gap is typically 0.6 to 1.1 eV too narrow, and can close."], "caution": "Some of these results are doubtful; see the notes after them.", "values": {"mean_surface_energy_J_per_m2": null, "ionisation_energy_eV": null, "electron_affinity_eV": null}, "structure": {"cell": {"a": 6.914, "b": 11.698, "c": 7.615, "beta": 113.77}, "sites": [["Ag", "4a", 0, 0.0663, 0], ["Ag", "4a", 0.0066, 0.2803, 0.4953], ["Te", "4a", 0.0223, 0.4003, 0.9991], ["Se", "4a", 0.2694, 0.116, 0.6681], ["S", "4a", 0.2272, 0.2358, 0.1386], ["S", "4a", 0.2601, 0.4576, 0.698]], "relaxed_in": "r²SCAN+rVV10", "starting_structure": "a calculated one from the Open Quantum Materials Database", "slab": {"atoms": 36, "thickness_A": 16.1, "surface_cell": {"a": 6.79, "b": 7.96, "gamma": 75.8}}}, "ground_state": {"method": "r²SCAN+rVV10", "program": "dft", "energy_above_hull_meV_per_atom": 4, "magnetic_order": "none"}, "notes_on_the_results": {"notes": ["As cut, the slab seems to have an electric field inside, from a polar cut or from charge that passes between its sides, and it wasn't relaxed. Another termination of this face needn't have one. Such a field tilts a slab's levels, and makes its energy depend on its thickness. So its figures are unreliable, and none is given as a value."], "on_the_method": {"known_error": "None applies, since it gives no value."}}, "run_times": {"this_property": ["The learned potential PET-OMat, first guess at the structure, which DFT may not use (12 atoms): 11 s on 4 vCPUs (Intel Xeon).", "The learned potential PET-OMat, screening and relaxations of candidate slabs, 5 runs (at most 128 atoms): from 63 s (1 face) to 6.3 min (15 faces) on 16 vCPUs (AMD EPYC), summing to 13 min.", "r²SCAN+rVV10 single point, 27 runs: from 13 s (36 atoms, 9 k-points, cell with vacuum) to 7.7 min (120 atoms, 24 k-points, cell with vacuum) on 16 vCPUs (AMD EPYC), summing to 39 min.", "r²SCAN+rVV10 single point, 9 runs: from 16 s (12 atoms, 36 k-points) to 41 s (24 atoms, 9 k-points, cell with vacuum) on 4 vCPUs, summing to 4.3 min.", "r²SCAN+rVV10 relaxation in a fixed cell, 6 runs (cell with vacuum): from 30 s (36 atoms, 9 k-points, 7 steps) to 3.0 min (72 atoms, 6 k-points, 7 steps) on 16 vCPUs (AMD EPYC), summing to 6.1 min.", "r²SCAN+rVV10 single point with band energies, 3 runs (cell with vacuum): from 39 s (36 atoms, 9 k-points, bands at 20 k-points) to 2.8 min (72 atoms, 6 k-points, bands at 17 k-points) on 16 vCPUs (AMD EPYC), summing to 4.4 min.", "r²SCAN+rVV10 single point with band energies, 2 runs (12 atoms, bands at 1 k-point): 12 s (3×3×3 k-mesh) and 21 s (63 k-points) on 4 vCPUs (Intel Xeon).", "HSE06 single point with band energies (12 atoms, 63 k-points, bands at 4 k-points): 42 s on 16 vCPUs (AMD EPYC).", "HSE06 single point, 3 runs (cell with vacuum): from 37 s (24 atoms, 4 k-points) to 81 s (48 atoms, 2 k-points) on 16 vCPUs (AMD EPYC), summing to 2.6 min.", "Together these used 18 vCPU-hours.", "These runs were for 10 cuts of its faces together."]}}